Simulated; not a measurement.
{"formula": "Sc2NbRh5B2", "space_group": "P4/mbm", "property": "plasma frequency and Fermi velocity", "method": {"name": "r²SCAN", "program": "The DFT code and BoltzTraP2 26.3.1", "known_error": "In our tests on 28 metals, its plasma frequencies missed the measured ones by 13% in the median and were mostly too high, most of all in the magnets Fe and FeSn, at 1.7 and 2.6 times the measured."}, "notes": ["BoltzTraP2 interpolated the bands from 210 irreducible k-points. The sums over the Fermi surface are at 300 K, without spin–orbit coupling. The plasma frequency is Drude's, unscreened. All electrons are taken to have one mean free path λ, which isn't calculated. Correlations that make electrons heavier are left out."], "values": {"plasma_frequency_eV": 3.83, "rms_fermi_velocity_1e5_m_per_s": 4.59, "resistivity_times_mean_free_path_1e-16_ohm_m2": 16.8, "lowest_plasma_frequency_eV": 1.95, "highest_plasma_frequency_eV": 6.03, "resistivity_times_mean_free_path_along_best_axis_1e-16_ohm_m2": 7.24, "resistivity_times_mean_free_path_along_worst_axis_1e-16_ohm_m2": 49.7}, "structure": {"cell": {"a": 9.239, "c": 3.215}, "sites": [["Sc", "4g", 0.1737, 0.6737, 0], ["Nb", "2a", 0, 0, 0], ["Rh", "2c", 0, 0.5, 0.5], ["Rh", "8j", 0.0717, 0.2184, 0.5], ["B", "4g", 0.3793, 0.8793, 0]], "relaxed_in": "r²SCAN", "starting_structure": "a calculated one from the Alexandria database"}, "ground_state": {"method": "r²SCAN", "program": "dft", "energy_above_hull_meV_per_atom": 39, "magnetic_order": "none"}, "notes_on_the_results": {"notes": ["The plasma frequency is 1.95 eV in the ab plane and 6.03 along c, with a root mean square of 3.83. On their own k-mesh, these sums have 0.37 states per eV and atom at the Fermi level.", "The resistivity times λ is 49.7 × 10⁻¹⁶ Ω m² in the ab plane and 7.24 along c, with a harmonic mean of 16.8."]}, "run_times": {"this_property": ["r²SCAN single point with band energies, 5 runs (20 atoms, 162 k-points): from 21 s (bands at 40 k-points) to 64 s (bands at 320 k-points) on 16 vCPUs (Intel Xeon), summing to 3.5 min.", "BoltzTraP2, band interpolation and Boltzmann transport, 3 runs (20 atoms): from 3 s (14 bands, 90 irreducible k-points) to 6 s (14 bands, 210 irreducible k-points) on 4 vCPUs (Intel Xeon), summing to 13 s.", "Together these used 57 vCPU-minutes."]}}